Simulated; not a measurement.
{"formula": "FeNi2Pt", "space_group": "I-4m2", "property": "optical response and colour of a metal", "method": {"name": "r²SCAN", "program": "dft", "known_error": "In our tests on 21 metals, its reflectance near 633 nm missed the measured one by 4 percentage points in the median, but by 19 to 28 in copper, TiN and AuAl₂, and in an earlier test by 38 in VN."}, "notes": ["The spectrum is that of independent particles, without local fields or spin–orbit coupling. The free electrons' damping isn't calculated, but taken as 0.1 eV. The transitions between bands are smeared by 0.1 eV, and their lifetimes, which would smooth peaks and dips, are left out.", "A reflectance is a flat surface's at normal incidence, and the colour is that of its mirror reflection in daylight. They and ε are means over polarisations. The film is free-standing and has that mean ε, and the sunlight is AM1.5G. The sphere is far smaller than the wavelength, and a value for a range is a mean over photon energy.", "These are the figures of the magnetic order that is given, and can change much with that order. The plasma energy and colour can be far off if the moments are false.", "The lowest plasmon is taken as the first energy at which ε₁ rises through zero with an ε₂ under 2, or under 5 if that zero is sharp.", "The remaining notes are on the crystal's structure and ground state.", "r²SCAN puts the magnetic metals Cr, Fe and Co too low in energy beside many of their compounds, so one that has been made can seem unstable, most of all where that element is among its competing phases.", "r²SCAN can give a metal moments that are too large, or that the real one lacks, and can choose the wrong order."], "structure": {"cell": {"a": 3.669, "c": 7.278}, "sites": [["Fe", "2a", 0, 0, 0], ["Ni", "2b", 0, 0, 0.5], ["Ni", "2c", 0, 0.5, 0.25], ["Pt", "2d", 0, 0.5, 0.75]], "relaxed_in": "r²SCAN", "starting_structure": "a calculated one from the Alexandria database"}, "values": {"unscreened_plasma_energy_of_free_electrons_eV": 5.67, "least_unscreened_plasma_energy_over_polarisations_eV": 5.6, "polarisation_of_plasmon_and_onset": "none, as they are those of the mean ε", "lowest_plasmon_eV": null, "interband_onset_eV": null, "reflectance_percent": {"450 nm": 66, "550 nm": 66, "633 nm": 66, "650 nm": 64}, "permittivity_at_633_nm": {"ε1": -6.2, "ε2": 36}, "interband_ε2": {"0.5 eV": 68, "0.75 eV": 34, "1 eV": 25, "1.25 eV": 32, "1.5 eV": 38, "2 eV": 34, "3 eV": 15, "5 eV": 5.6}, "plasmonic_quality_−ε1/ε2_at_633_nm": 0.17, "colour_CIELAB": {"L*": 85, "a*": 0, "b*": 0, "C*": 1}, "sunlight_absorbed_by_an_opaque_piece_percent": 33, "daylight_through_a_10_nm_film_percent": 14, "width_of_hyperbolic_range_eV": 0.0, "absorption_of_a_small_sphere_in_water_um2_per_um3": {"400 to 700 nm": 11, "700 to 1350 nm": 4.1}, "mean_interband_ε2_from_800_to_2500_nm": 36}, "ground_state": {"method": "r²SCAN", "program": "dft", "energy_above_hull_meV_per_atom": 32, "magnetic_order": "ferromagnetic"}, "notes_on_the_results": {"notes": ["The free electrons' plasma energy is 5.67 eV (5.6 across c and 5.8 along c). The mean ε₁ first rises through zero at 1.16 eV, but with an ε₂ of 31 that is too damped to count as a plasmon. The mean ε has no plasmon up to 24 eV. By axis, the lowest plasmons are: none under 8 eV (a zero at 1.17 eV is too damped) across c and 7.22 eV (a zero at 1.14 eV is too damped) along c.", "Up to 8 eV, the mean ε₂ of the transitions between bands has a local peak of 39 at 1.4 eV. It is already over 1 at 0.3 eV, the lowest energy that is looked at, so no onset is given.", "The absorption of a small sphere of it in water has no strong, clear peak between 0.5 and 5 eV, but rises to 94 μm² per μm³ by 5 eV. The sphere's plasmon needs ε₁ near −3.5 and a small ε₂.", "From 7.43 eV to 7.72 eV, ε₁ is negative for one polarisation and positive for another, and that is the widest of several such stretches. But to count as hyperbolic it has to be larger in size than ε₂ in both, and no such range is 0.05 eV wide. Within that stretch it comes nearest at 7.63 eV, where ε is −0.26 + 4.0i across c and 0.27 + 4.1i along c.", "The remaining notes are on the crystal's structure and ground state.", "The crystal lies 32 meV per atom above another structure of this formula, one from Alexandria in space group P4/mmm."]}, "run_times": {"this_property": ["r²SCAN single point with independent-particle optics (4 atoms, 4,500 k-points, 2,250-point k-mesh for the optics, 76 bands, k·p interpolation between the k-points, spin-polarised): 3.2 min on 4 vCPUs (AMD EPYC)."]}}